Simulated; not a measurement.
{"formula": "SrCa2Ti2O7", "space_group": "I4/mmm", "property": "band gap", "method": {"name": "HSE06, without phonons or spin–orbit coupling, but for the values that name the coupling", "program": "dft", "known_error": "In our tests on 25 oxides of early transition metals to which it gave 2 to 4 eV, HSE06 missed the measured gap, mostly an edge of absorption, by 0.4 eV on average, and was usually too wide."}, "notes": ["Coordinates of k are in the reciprocal axes of the conventional cell."], "values": {"band_gap_eV": 3.35, "gap_type": "indirect", "valence_top_at": "zone-boundary point k = (0.5, 0.5, 0)", "conduction_bottom_at": "Γ", "least_direct_gap_eV": 3.77, "least_direct_gap_at": "Γ", "band_gap_with_spin_orbit_eV": 3.35}, "structure": {"cell": {"a": 3.869, "c": 19.597}, "sites": [["Sr", "2a", 0, 0, 0], ["Ca", "4e", 0, 0, 0.1854], ["Ti", "4e", 0, 0, 0.3975], ["O", "2b", 0, 0, 0.5], ["O", "4e", 0, 0, 0.2998], ["O", "8g", 0, 0.5, 0.1013]], "relaxed_in": "r²SCAN", "starting_structure": "a calculated one, made by putting other elements into a structure from the Materials Project or the Crystallography Open Database and relaxing it with the learned potential PET-OMat"}, "ground_state": {"method": "r²SCAN", "program": "dft", "energy_above_hull_meV_per_atom": 21, "band_gap_eV": 2.26, "magnetic_order": "none"}, "notes_on_the_results": {"notes": ["Spin–orbit coupling doesn't change the gap in r²SCAN on this structure, and so is taken not to change HSE06's."]}, "run_times": {"this_property": ["HSE06 single point with band energies (12 atoms, 72 k-points, bands at 1 k-point): 18 s on 16 vCPUs (AMD EPYC).", "r²SCAN+SOC single point with band energies (12 atoms, 72 k-points, with a search for the band edges over many further k-points): 13 s on 16 vCPUs (AMD EPYC).", "Together these used 8.3 vCPU-minutes.", "Of these, the runs added for a study of the band edges with spin–orbit coupling (methods run: r²SCAN+SOC) used 3.5 vCPU-minutes.", "A calculation may also rest on runs that weren't added for it."]}}